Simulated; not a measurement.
{"formula": "CsUZrTe5", "space_group": "Pmma", "property": "magnetic ground state among collinear orders", "method": {"name": "r²SCAN+rVV10", "program": "dft", "known_error": "On compounds of Ce, Yb and the actinides in our tests, it told rightly whether a magnet has a net moment or is an antiferromagnet in 29 of 41, and gave moments to 30 of 43 that have no magnetic order."}, "notes": ["The moments are spins alone, and a site's is that within a sphere whose radius is about 0.4 of its atom's shortest bond.", "A label such as Te1 counts that element's sites, in the structure's order.", "The values with spin–orbit coupling rest on a further run, with no atom moved and the spins started along c. All the others leave it out. A small change in an actinide's spin doesn't show that the coupling matters little.", "A partly filled 5f shell has several states in r²SCAN, and a calculation can end in one that is up to 0.1 eV per atom above the lowest, with another gap and another ranking of the magnetic orders. In our tests, r²SCAN's volumes for metals with moments on uranium ran from 4% too small to 7% too large.", "The moments on uranium are the spins alone, without the orbital moment, which opposes the spin and is usually as large or larger. The real moments on uranium, and their order, may be quite different, and in many such metals they vanish.", "DFT can miss strong correlation in the 5f bands of uranium, so the real states at the Fermi level may be quite different.", "r²SCAN+rVV10 can give a metal moments that are too large, or that the real one lacks, and can choose the wrong order."], "caution": "Some of these results are doubtful; see the notes after them.", "structure": {"cell": {"a": 6.299, "b": 8.374, "c": 10.61}, "sites": [["Cs", "2e", 0.25, 0, 0.2127], ["U", "2f", 0.25, 0.5, 0.6621], ["Zr", "2b", 0, 0.5, 0], ["Te", "2f", 0.25, 0.5, 0.2284], ["Te", "4h", 0, 0.2468, 0.5], ["Te", "4k", 0.25, 0.2492, 0.8804]], "relaxed_in": "r²SCAN+rVV10", "starting_structure": "a measured one from the Crystallography Open Database"}, "values": {"magnetic_order": "antiferromagnetic", "kind_of_order_is_decided_in_this_method": false, "net_moment_μB_per_formula_unit": 0.0, "site_moments_μB": {"U": [2.32, -2.32], "Zr": [0.08, -0.08], "Te1": [0.05, -0.05], "Te2": [0.07, -0.07], "Te3": [0.06, -0.06]}, "with_spin_orbit": {"sizes_of_spin_moments_μB": {"U": 2.09}}, "without_it_on_the_same_k_points": {"sizes_of_spin_moments_μB": {"U": 2.27}}, "list_of_orders": [{"order": "the ground state's order (spins opposed in none of the U–U pairs at 4.64 Å, none at 6.31 Å, none at 7.84 Å and all at 8.37 Å)", "energy_meV_per_magnetic_atom": -0.8}, {"order": "parallel spins", "energy_meV_per_magnetic_atom": 0}, {"order": "spins opposed in all of the U–U pairs at 4.64 Å, none at 6.31 Å, none at 7.84 Å and all at 8.37 Å", "energy_meV_per_magnetic_atom": 38}, {"order": "spins opposed in all of the U–U pairs at 4.64 Å, none at 6.31 Å, none at 7.84 Å and none at 8.37 Å", "energy_meV_per_magnetic_atom": 38}]}, "ground_state": {"method": "r²SCAN+rVV10", "program": "dft", "energy_above_hull_meV_per_atom": 0}, "notes_on_the_results": {"notes": ["By their coarse meshes of k-points, the list's energies can be several meV off.", "The magnetic order is undecided, since the lowest states are too close to rank with confidence. One of them has a net moment of 2.2 μB per formula unit, and the values are for another. Spins are parallel out to 7.83 Å, and opposed in all of the U–U pairs at 8.37 Å and in all at 9.58 Å. The spins form alternating (010) layers, 8.4 Å apart.", "This is the lowest state found from 12 collinear starts. The list's distances and energies, per U, are from rougher runs with fewer k-points, on the structure relaxed from parallel spins. With the two compared states relaxed and with the full k-points, this state lies 0.6 meV per U below parallel spins. The list leaves out further states, from +42 up."]}}